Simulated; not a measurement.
{"material": "amorphous Al₂₆Ti₈Te₆₆ oxide", "family": "optical oxide films and glasses", "design": {"base": "Te", "second": "Ti", "second_percent": 8, "third": "Al", "third_percent": 26, "fourth": null, "fourth_percent": 0}, "nominal_atomic_percent": {"Al": 9.06, "O": 65.16, "Te": 23.0, "Ti": 2.79}, "method": "One cell of this glass, which learned potentials quenched from the melt and DFT then relaxed. One cell's values scatter about the glass's. Springs kept the hot anions from pairing. So fast a quench leaves more disorder than a real glass has, and the composition may really crystallise or unmix. VASP then calculated the cells in r²SCAN+rVV10 at one k-point, without spin. A cell counts as relaxed if no force is over 0.15 eV/Å. A learned potential proposes how the ions follow a strain or a field, and directions in which it slides are pinned. That can leave one cell's modulus a fifth too high. The moduli are Voigt's averages, an upper bound. Neighbours are counted within 1.32 times the cation's usual distance to its three nearest anions, and their means are over the cations. The mean bond length averages each kind of bond's median. The formation energy is from the elements' crystals and molecules, whose runs had their own cutoff and k-meshes, with no correction. The electrons' responses are plain r²SCAN's. The spectrum is of independent electrons on a finer mesh, with the empty bands raised by HSE06's shift. Tauc's line is fitted where α is 30,000 to 200,000 per cm, and no gap is given where it ends well below the cells' lowest transitions. The index is at 633 nm, from ε∞ in a finite field, with that spectrum's dispersion.", "check_against_measurements": {"summary": "Against measurements on dense films and bulk glasses of oxides and oxynitrides, this method's mean error, and its root-mean-square error in a change, were: density 1% low and 5% (45 cases); Young's modulus 18% low and 21% (29 cases); index 1% high and 3% (34 cases); dielectric constant κ 3% low and 37% (76 cases); Tauc gap 13% low and 23% (31 cases, and 1 with no value). Over amorphous materials of all sorts, they were 1% high and 2% for 50 bond lengths, and 1% high and 13% for 53 coordination numbers. No formation energy or thermal conductivity was compared.", "properties": {"density": {"bar": "met", "least_change_taken_as_resolved": "12%"}, "Young's modulus": {"bar": "missed, with an error in a change of 21% (23% among films), against a bar of 11% and 64% for predicting no change", "least_change_taken_as_resolved": "26%"}, "refractive index": {"bar": "missed, with an error in a change of 4.1% among films, against a bar of 3.5% and 19% for predicting no change", "least_change_taken_as_resolved": "7%"}, "dielectric constant κ": {"bar": "missed, with an error in a change of 37% (45% among films), against a bar of 15% and 90% for predicting no change", "least_change_taken_as_resolved": "57%"}, "Tauc gap": {"bar": "missed, with an error in a change of 23%, against a bar of 9% and 39% for predicting no change", "least_change_taken_as_resolved": "26%"}, "mean bond length": {"bar": "missed, with an error in a change of 2.7% among films, against a bar of 2% and 22% for predicting no change", "least_change_taken_as_resolved": "4%"}, "mean coordination number": {"bar": "missed, with an error in a change of 13% (15% among films), against a bar of 10% and 69% for predicting no change", "least_change_taken_as_resolved": "17%"}}}, "atoms_in_the_cell": {"Al": 10, "O": 67, "Te": 24, "Ti": 2}, "density_g_per_cm3": 4.639, "youngs_modulus_gpa": 50.667, "mean_coordination": 4.111, "mean_bond_length_angstrom": 1.897, "formation_energy_ev_per_atom": -1.724, "static_dielectric_constant": 14.737, "refractive_index": 1.982, "tauc_gap_ev": 3.634, "bulk_modulus_gpa": 28.889, "shear_modulus_gpa": 20.977, "electronic_dielectric_constant": 3.739, "hse06_gap_between_levels_at_gamma_ev": 3.79, "failures": [], "structure_from_the_learned_potential": {"cubic_cell_side_angstrom": 11.609, "positions_angstrom": {"Al": [[4.502, 10.527, 6.19], [4.7, 7.478, 5.6], [4.067, 1.549, 5.593], [6.867, 1.033, 4.915], [8.586, 9.98, 8.413], [9.807, 5.374, 5.9], [2.421, 2.646, 3.125], [5.577, 10.978, 9.254], [1.53, 0.676, 5.468], [8.067, 0.436, 10.371]], "O": [[4.482, 2.518, 7.1], [9.683, 11.399, 10.613], [0.226, 10.624, 9.176], [0.652, 9.037, 4.268], [4.384, 7.331, 7.408], [1.066, 5.625, 0.976], [11.343, 3.589, 8.227], [4.733, 2.962, 4.601], [3.482, 3.122, 1.809], [0.524, 8.412, 1.636], [3.08, 7.806, 1.225], [4.261, 9.11, 5.281], [9.083, 4.63, 9.204], [0.689, 7.861, 9.408], [7.338, 10.778, 9.38], [5.662, 1.164, 9.356], [7.261, 0.063, 0.274], [5.181, 3.337, 11.137], [1.881, 6.855, 3.537], [10.076, 10.405, 3.014], [9.627, 8.791, 9.204], [6.518, 3.749, 8.532], [11.203, 4.248, 10.781], [6.704, 10.713, 2.448], [2.245, 9.913, 11.119], [10.359, 2.076, 0.239], [3.814, 10.325, 1.454], [7.832, 2.411, 1.106], [9.142, 7.072, 6.057], [2.738, 1.46, 4.357], [8.241, 0.016, 5.176], [11.229, 5.777, 7.003], [3.057, 0.054, 6.305], [2.086, 4.185, 3.958], [10.891, 3.767, 5.547], [5.72, 8.645, 0.661], [5.361, 0.311, 5.401], [5.237, 7.24, 3.674], [6.455, 6.967, 5.831], [2.293, 9.194, 7.587], [9.919, 2.236, 3.359], [1.465, 11.061, 2.176], [4.83, 10.413, 7.869], [9.783, 4.453, 1.611], [8.346, 4.704, 6.724], [10.116, 9.849, 5.801], [9.315, 11.45, 7.781], [0.207, 0.441, 4.327], [7.095, 2.523, 5.853], [7.64, 9.039, 7.275], [4.99, 1.014, 1.165], [4.911, 10.473, 10.786], [6.919, 1.554, 3.246], [8.372, 8.206, 1.653], [3.746, 5.922, 5.281], [0.987, 2.151, 2.245], [0.413, 0.121, 0.043], [1.238, 2.084, 6.539], [1.47, 2.24, 10.386], [8.389, 2.126, 9.95], [3.658, 7.851, 9.968], [1.558, 5.099, 9.407], [6.519, 4.73, 3.944], [9.502, 5.233, 4.128], [10.476, 7.095, 11.345], [6.65, 6.045, 1.614], [0.656, 11.202, 6.683]], "Te": [[4.876, 2.808, 9.044], [11.4, 0.644, 2.5], [1.861, 10.966, 8.112], [9.928, 0.153, 6.034], [11.191, 6.672, 1.405], [7.704, 7.168, 7.261], [10.376, 8.957, 4.117], [11.064, 5.417, 9.061], [8.02, 0.536, 2.082], [7.224, 7.493, 0.435], [3.307, 5.569, 3.482], [11.112, 1.05, 10.269], [8.386, 3.255, 8.086], [11.173, 9.025, 10.314], [5.329, 2.871, 1.356], [5.882, 3.984, 5.688], [2.754, 7.443, 8.344], [9.03, 3.465, 0.06], [6.978, 6.561, 3.542], [2.074, 8.677, 2.809], [0.853, 3.915, 6.654], [1.524, 4.032, 11.047], [10.678, 3.95, 3.317], [2.387, 11.523, 0.528]], "Ti": [[5.568, 10.829, 1.006], [3.801, 8.818, 11.542]]}}, "structure_relaxed_by_dft": {"cubic_cell_side_angstrom": 11.722, "positions_angstrom": {"Al": [[4.55, 10.658, 6.25], [4.77, 7.583, 5.659], [4.131, 1.57, 5.658], [6.953, 0.999, 4.94], [8.674, 10.046, 8.499], [9.887, 5.372, 5.963], [2.453, 2.722, 3.209], [5.668, 11.093, 9.319], [1.559, 0.687, 5.573], [8.15, 0.451, 10.446]], "O": [[4.525, 2.491, 7.187], [9.768, 11.546, 10.755], [0.216, 10.683, 9.238], [0.621, 9.133, 4.254], [4.425, 7.423, 7.475], [0.999, 5.705, 1.005], [11.36, 3.608, 8.316], [4.822, 2.985, 4.654], [3.515, 3.139, 1.878], [0.521, 8.491, 1.64], [3.092, 7.943, 1.215], [4.323, 9.219, 5.363], [9.135, 4.668, 9.281], [0.663, 7.922, 9.495], [7.441, 10.885, 9.458], [5.768, 1.172, 9.382], [7.272, 0.169, 0.22], [5.124, 3.255, 11.275], [1.9, 6.968, 3.548], [10.14, 10.551, 3.127], [9.718, 8.892, 9.327], [6.611, 3.733, 8.598], [11.3, 4.319, 10.881], [6.821, 10.782, 2.348], [2.291, 10.046, 11.197], [10.5, 2.108, 0.256], [3.859, 10.441, 1.389], [7.966, 2.431, 1.149], [9.201, 7.075, 6.105], [2.733, 1.589, 4.504], [8.293, 11.694, 5.339], [11.299, 5.77, 7.094], [3.112, 0.082, 6.366], [2.124, 4.291, 3.994], [10.99, 3.79, 5.607], [5.765, 8.735, 0.64], [5.417, 0.324, 5.426], [5.328, 7.338, 3.736], [6.522, 7.037, 5.906], [2.359, 9.3, 7.716], [10.096, 2.229, 3.409], [1.516, 11.19, 2.154], [4.95, 10.542, 7.912], [9.865, 4.437, 1.66], [8.428, 4.691, 6.794], [10.219, 9.916, 5.852], [9.448, 11.493, 7.855], [0.285, 0.399, 4.375], [7.194, 2.537, 5.816], [7.758, 9.08, 7.354], [5.002, 1.011, 1.261], [4.997, 10.601, 10.861], [7.051, 1.46, 3.257], [8.425, 8.309, 1.663], [3.775, 6.053, 5.304], [1.018, 2.185, 2.349], [0.444, 0.126, 0.002], [1.072, 2.025, 6.67], [1.445, 2.333, 10.528], [8.515, 2.145, 10.06], [3.694, 7.965, 10.051], [1.472, 5.131, 9.417], [6.613, 4.802, 3.96], [9.592, 5.229, 4.181], [10.565, 7.196, 11.478], [6.693, 6.181, 1.666], [0.707, 11.226, 6.721]], "Te": [[4.964, 2.8, 9.06], [11.564, 0.686, 2.587], [1.821, 11.048, 8.203], [10.003, 0.093, 6.106], [11.265, 6.767, 1.422], [7.783, 7.217, 7.311], [10.46, 9.065, 4.152], [11.123, 5.456, 9.131], [8.106, 0.517, 2.02], [7.277, 7.595, 0.457], [3.316, 5.678, 3.527], [11.192, 1.07, 10.422], [8.481, 3.281, 8.185], [11.285, 9.093, 10.399], [5.325, 2.871, 1.368], [6.027, 4.006, 5.661], [2.822, 7.553, 8.424], [9.146, 3.47, 0.099], [7.045, 6.654, 3.578], [2.047, 8.776, 2.802], [0.784, 3.87, 6.769], [1.496, 4.125, 11.099], [10.781, 3.978, 3.361], [2.409, 11.641, 0.506]], "Ti": [[5.622, 10.97, 0.968], [3.836, 8.936, 11.644]]}}, "run_times": ["melt and quench on the learned potential PET-MAD-S 1.6 (with VASP's single points, to correct its pressure), 6 runs (98 to 103 atoms): 7,157 to 8,438 s each on 4 vCPUs (AMD EPYC).", "r²SCAN+rVV10 relaxation in VASP, 6 runs (98 to 103 atoms): 414 to 3,698 s each on 16 vCPUs (AMD EPYC, Intel Xeon).", "r²SCAN response to a field in VASP, 4 runs (98 to 103 atoms): 1,820 to 2,872 s each on 16 vCPUs (AMD EPYC).", "r²SCAN+rVV10 force constants in VASP, 4 runs (98 to 103 atoms): 587 to 935 s each on 16 vCPUs (AMD EPYC, Intel Xeon).", "r²SCAN+rVV10 elastic constants in VASP, 6 runs (98 to 103 atoms): 747 to 2,038 s each on 16 vCPUs (AMD EPYC, Intel Xeon).", "HSE06 levels in VASP, 4 runs (98 to 103 atoms): 195 to 260 s each on 16 vCPUs (AMD EPYC).", "r²SCAN optical spectrum in VASP, 4 runs (98 to 103 atoms): 714 to 914 s each on 16 vCPUs (AMD EPYC, Intel Xeon)."]}